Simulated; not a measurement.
{"formula": "CaTi2O5", "space_group": "Cmcm", "property": "elastic stiffness", "method": {"name": "r²SCAN, from the stresses under strains of about 1% with the atoms relaxed, at 0 K", "program": "dft", "known_error": "In our tests of r²SCAN on semiconductors and insulators without moments, the bulk modulus was typically 6% from the measured one (167 crystals), and the shear modulus 4%, mostly too high (57)."}, "notes": ["The constants are the independent ones, in Voigt's notation, with x along a and y in the plane of a and b.", "The first three moduli are a polycrystal's, as Hill's means of Reuss's and Voigt's bounds, and they give the sound speeds and the Debye temperature. The hydrostatic bulk modulus is a single crystal's, in the limit of zero pressure. The minimum conductivity is Cahill's estimate of what vibrations alone would carry in the same solid fully disordered, at high temperature, and isn't the crystal's.", "An elastically stable crystal can still have unstable vibrations.", "The remaining notes are on the crystal's structure and ground state.", "In a wide-gap oxide of Ti, V, Nb, Ta, Mo or W, the gap in r²SCAN is typically 0 to 15% below the measured edge of absorption, by our tests."], "values": {"bulk_modulus_GPa": 148, "shear_modulus_GPa": 53.2, "young_modulus_GPa": 143, "poisson_ratio": 0.34, "elastically_stable": true, "elastic_constants_GPa": {"C11": 263, "C12": 149, "C13": 106, "C22": 197, "C23": 91.8, "C33": 210, "C44": 101, "C55": 47.2, "C66": 32.6}, "density_g_per_cm3": 3.56, "hydrostatic_bulk_modulus_GPa": 145, "bulk_modulus_bounds_GPa": [145, 152], "shear_modulus_bounds_GPa": [48.7, 57.7], "universal_anisotropy_index": 0.97, "bulk_over_shear_modulus": 2.79, "young_moduli_along_x_y_z_GPa": [142, 107, 158], "linear_compressibilities_along_x_y_z_per_TPa": [0.89, 2.99, 3.01], "longitudinal_sound_speed_km_per_s": 7.85, "transverse_sound_speed_km_per_s": 3.87, "mean_sound_speed_km_per_s": 4.34, "debye_temperature_K": 556, "minimum_lattice_thermal_conductivity_W_per_m_K": 1.6}, "structure": {"cell": {"a": 3.682, "b": 10.386, "c": 10.536}, "sites": [["Ca", "4c", 0, 0.1997, 0.25], ["Ti", "8f", 0, 0.1238, 0.5665], ["O", "4c", 0, 0.8196, 0.25], ["O", "8f", 0, 0.0449, 0.105], ["O", "8f", 0, 0.3174, 0.0553]], "relaxed_in": "r²SCAN", "starting_structure": "a calculated one from the Open Quantum Materials Database"}, "ground_state": {"method": "r²SCAN", "program": "dft", "energy_above_hull_meV_per_atom": 74, "magnetic_order": "none"}, "notes_on_the_results": {"notes": ["The remaining notes are on the crystal's structure and ground state.", "The crystal lies 74 meV per atom above another structure of this formula, one built by analogy with a form of CaGe₂O₅, in space group Pbam."]}, "run_times": {"this_property": ["r²SCAN relaxation in a fixed cell for the elastic constants, 7 runs (16 atoms, 96 k-points): from 8 s (1 step) to 17 s (6 steps) on 16 vCPUs (AMD EPYC), summing to 86 s."]}}